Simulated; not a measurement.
{"formula": "Ho2GeI2", "space_group": "R-3m", "property": "orbital make-up of the electronic states", "method": {"name": "r²SCAN+rVV10, with Löwdin's projections of the states", "program": "our DFT code", "known_error": "In our tests on 61 crystals, our DFT code and VASP agreed within 0.05 eV on a centre and 1 point on a share nine times in ten, but another choice of orbitals often changes a share by 10 to 60% of itself, and typically moves a centre by 0.1 eV, or by 0.3 for an early metal's d and 0.7 for a metal's p."}, "notes": ["Our DFT code projects the states on free atoms' orbitals, made orthogonal by Löwdin's method, and our own script averages over energy, so counts and shares are approximate.", "A shell's centre is the mean energy of the middle 80% of its filled states, over all its element's atoms, and its marks are the means around their 10% and 90% points. Its count includes its share of the bonds, so a formally empty shell has one too.", "Energies are from the valence-band top, and states are counted down to −17 eV. A shell may have gaps between its marks, so its centre is a mean and needn't be a level. Weight in a distant band can pull a mark far out, and the centre too.", "The shares of the highest filled and the lowest empty state are means over any states that are degenerate with them. Those within 0.3 eV can differ, since a flatter band nearby can outweigh that state.", "The rest of the states lies in shells that aren't named, such as most elements' outer s, or in no orbital, as between the atoms. Most metals' empty p shells aren't projected on, so their neighbours' counts and shares take in part of that weight.", "The d shell of Ho is wide enough to take in part of the neighbours' states, so its weight in the filled states can be too high.", "These states are calculated without spin–orbit coupling, which would split I 5p.", "The remaining notes are on the crystal's structure and ground state.", "Ho is calculated as trivalent, with its 4f electrons held in the core, so their moment and levels are left out. Its PAW file is pslibrary's, regenerated with an added f projector that was set by agreement with VASP.", "With spin–orbit coupling a gap in r²SCAN+rVV10 is usually too narrow, so it needn't be nearer the real one than the gap without.", "The ground state's values with spin–orbit coupling are our DFT code's without it, plus the changes that VASP finds in r²SCAN, since our DFT code can't add it with our PAW files that hold 4f electrons in the core."], "caution": "The crystal's structure or ground state is in some doubt; see the notes after the results.", "values": {"filled_shells": {"Ho 5d": {"electrons_per_atom": 1.9, "centre_eV": null, "lower_mark_eV": null, "upper_mark_eV": -0.6}, "Ge 4s": {"electrons_per_atom": 1.3, "centre_eV": -7.71, "lower_mark_eV": -8.2, "upper_mark_eV": -6.4}, "Ge 4p": {"electrons_per_atom": 3.3, "centre_eV": -1.22, "lower_mark_eV": -2.9, "upper_mark_eV": -0.5}, "I 5p": {"electrons_per_atom": 5.2, "centre_eV": -3.56, "lower_mark_eV": -4.6, "upper_mark_eV": -2.4}}, "shares_within_0.3_eV_of_the_valence_band_top_percent": {"Ge 4p": 46, "Ho 5d": 40, "I 5p": 13, "the rest": 1}, "shares_within_0.3_eV_of_the_conduction_band_bottom_percent": {"Ho 5d": 89, "I 5p": 5, "Ge 4p": 3, "the rest": 3}, "shares_of_the_highest_filled_state_percent": {"Ge 4p": 45, "Ho 5d": 34, "I 5p": 20, "the rest": 1}, "shares_of_the_lowest_empty_state_percent": {"Ho 5d": 94, "I 5p": 4, "the rest": 3}}, "structure": {"cell": {"a": 4.18, "c": 31.461}, "sites": [["Ho", "6c", 0, 0, 0.3821], ["Ge", "3a", 0, 0, 0], ["I", "6c", 0, 0, 0.2214]], "relaxed_in": "r²SCAN+rVV10", "starting_structure": "a calculated one, made by putting other elements into a structure from the Materials Project or the Crystallography Open Database and relaxing it with the learned potential PET-OMat"}, "ground_state": {"method": "r²SCAN+rVV10", "program": "our DFT code", "energy_above_hull_meV_per_atom": 0, "magnetic_order_without_4f_moments": "none"}, "notes_on_the_results": {"notes": ["Part of Ho 5d lies far down, among the s bands, which pull its lower mark down to −8.3 eV, and can pull its centre too, which comes out at −2.57 eV, so neither is given as a value.", "The remaining notes are on the crystal's structure and ground state.", "Learned potentials relaxed some other structures of this formula and put them higher, and DFT didn't calculate them, so one may still be lower.", "The ground state's band edges weren't searched for again with spin–orbit coupling, so its gap with that may be too wide.", "In r²SCAN+rVV10, a gap as narrow as this crystal's is often half the real one, or less."]}, "run_times": {"this_property": ["Our DFT code, r²SCAN+rVV10 single point with density of states (5 atoms, 8×8×8 k-mesh, 16×16×16 k-mesh for the density of states): 39 s on 16 vCPUs (Intel Xeon)."]}}